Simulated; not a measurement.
{"formula": "ThPt3Si", "space_group": "I4mm", "property": "plasma frequency and Fermi velocity", "method": {"name": "r²SCAN", "program": "The DFT code and BoltzTraP2 26.3.1", "known_error": "In our tests on 28 metals, its plasma frequencies missed the measured ones by 13% in the median and were mostly too high, most of all in the magnets Fe and FeSn, at 1.7 and 2.6 times the measured."}, "notes": ["BoltzTraP2 interpolated the bands from 210 irreducible k-points. The sums over the Fermi surface are at 300 K, without spin–orbit coupling. The plasma frequency is Drude's, unscreened. All electrons are taken to have one mean free path λ, which isn't calculated. Correlations that make electrons heavier are left out."], "values": {"plasma_frequency_eV": 3.63, "rms_fermi_velocity_1e5_m_per_s": 5.12, "resistivity_times_mean_free_path_1e-16_ohm_m2": 19.9, "lowest_plasma_frequency_eV": 3.54, "highest_plasma_frequency_eV": 3.68, "resistivity_times_mean_free_path_along_best_axis_1e-16_ohm_m2": 18.4, "resistivity_times_mean_free_path_along_worst_axis_1e-16_ohm_m2": 23.7}, "structure": {"cell": {"a": 4.072, "c": 11.073}, "sites": [["Th", "2a", 0, 0, 0], ["Pt", "2a", 0, 0, 0.4228], ["Pt", "4b", 0, 0.5, 0.2465], ["Si", "2a", 0, 0, 0.6331]], "relaxed_in": "r²SCAN", "starting_structure": "a calculated one from the Alexandria database"}, "ground_state": {"method": "r²SCAN", "program": "dft", "energy_above_hull_meV_per_atom": 0, "magnetic_order": "none"}, "notes_on_the_results": {"notes": ["The plasma frequency is 3.68 eV in the ab plane and 3.54 along c, with a root mean square of 3.63. On their own k-mesh, these sums have 0.35 states per eV and atom at the Fermi level.", "The resistivity times λ is 18.4 × 10⁻¹⁶ Ω m² in the ab plane and 23.7 along c, with a harmonic mean of 19.9."]}, "run_times": {"this_property": ["r²SCAN single point with band energies, 3 runs (5 atoms, 512 k-points): from 12 s (bands at 89 k-points) to 35 s (bands at 320 k-points) on 4 vCPUs (Intel Xeon), summing to 77 s.", "BoltzTraP2, band interpolation and Boltzmann transport, 2 runs (5 atoms, 3 bands): 3 s (210 irreducible k-points) and 4 s (89 irreducible k-points) on 4 vCPUs (AMD EPYC).", "Together these used 5.6 vCPU-minutes."]}}